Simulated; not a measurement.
{"formula": "Ba3Al2HfO8", "space_group": "P-3m1", "property": "electronic permittivity and Born charges", "method": {"name": "HSE06 perturbation theory, with the ions held, on the structure from r²SCAN", "program": "dft", "known_error": "In our tests of HSE06 on 19 crystals without moments, the electronic permittivity was typically 2% from the measured one, and at worst 35% too low."}, "notes": ["The indices and the reflectance, at normal incidence, hold well below the gap and above the vibrations, and the polarisability is by Clausius and Mossotti's relation. A single permittivity is a mean over directions, and the single index and the reflectance follow from the mean electronic permittivity. The principal indices are listed lowest first, and the birefringence is their spread.", "Tensors have x along a and y in the plane of a and b, and a Born tensor is that of the atom at its site's listed position, with a row for each direction of the field. An element's sites are numbered in the structure's order.", "The values leave out spin–orbit coupling.", "The remaining notes are on the crystal's structure and ground state.", "The gap in r²SCAN is typically 20 to 30% too narrow, by our tests."], "caution": "Some of these results are doubtful; see the notes after them.", "structure": {"cell": {"a": 5.749, "c": 7.408}, "sites": [["Ba", "1a", 0, 0, 0], ["Ba", "2d", "1/3", "2/3", 0.3196], ["Al", "2d", "1/3", "2/3", 0.7648], ["Hf", "1b", 0, 0, 0.5], ["O", "2d", "1/3", "2/3", 0.9946], ["O", "6i", 0.1688, 0.8312, 0.6674]], "relaxed_in": "r²SCAN", "starting_structure": "a calculated one from the Alexandria database"}, "values": {"electronic_permittivity": 3.49, "refractive_index": 1.87, "principal_refractive_indices": [1.856, 1.856, 1.89], "birefringence": 0.035, "reflectance_below_the_gap": 0.091, "electronic_polarisability_Å3_per_formula_unit": 22.9, "electronic_permittivity_tensor": [[3.44, 0, 0], [0, 3.44, 0], [0, 0, 3.57]], "born_charges_e": [{"site": "Ba1", "mean": 2.74, "tensor": [[2.55, 0, 0], [0, 2.55, 0], [0, 0, 3.11]]}, {"site": "Ba2", "mean": 2.71, "tensor": [[2.57, 0, 0], [0, 2.57, 0], [0, 0, 3.0]]}, {"site": "Al", "mean": 2.84, "tensor": [[2.79, 0, 0], [0, 2.79, 0], [0, 0, 2.95]]}, {"site": "Hf", "mean": 4.96, "tensor": [[5.03, 0, 0], [0, 5.03, 0], [0, 0, 4.84]]}, {"site": "O1", "mean": -2.24, "tensor": [[-1.77, 0, 0], [0, -1.77, 0], [0, 0, -3.19]]}, {"site": "O2", "mean": -2.39, "tensor": [[-2.7, 0.42, -0.64], [0.42, -2.22, 0.37], [-0.5, 0.29, -2.25]]}]}, "ground_state": {"method": "r²SCAN", "program": "dft", "energy_above_hull_meV_per_atom": 50, "magnetic_order": "none"}, "notes_on_the_results": {"notes": ["The structure's stability wasn't tested in HSE06. In r²SCAN a vibration at Γ is imaginary, at 91i cm⁻¹."]}, "run_times": {"this_property": ["HSE06 single point (14 atoms, 18 k-points): 5 s on 16 vCPUs (AMD EPYC).", "HSE06 DFPT permittivity and Born charges with their ground state (14 atoms, 18 k-points, further k-points of its own for the field's response): 46 s on 16 vCPUs (Intel Xeon).", "Together these used 14 vCPU-minutes."]}}